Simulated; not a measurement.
{"formula": "K2FeC4O4", "space_group": "Fddd", "property": "Bader charges", "method": {"name": "r²SCAN, with Bader's analysis of the density", "program": "our DFT code", "known_error": "In our tests on over 100 crystals, our DFT code's and VASP's mean charges of an element differed by 0.01 e in the median, and by about 0.3 e at most, in perchlorates, where our DFT code's match a calculation with all the electrons."}, "notes": ["A Bader charge is not an oxidation state: in a salt it's usually smaller, and in an alloy it also counts how the atoms share the space.", "Our own script averages the atoms' charges, and gives any maximum of the density on a bond between two like atoms of a non-metal or metalloid to those atoms.", "The remaining notes are on the crystal's structure and ground state.", "The gap in r²SCAN is typically 20 to 30% too narrow, by our tests."], "structure": {"origin_choice": 2, "cell": {"a": 5.538, "b": 11.521, "c": 22.958}, "sites": [["K", "16g", 0.125, 0.125, 0.4483], ["Fe", "8a", 0.125, 0.125, 0.125], ["C", "32h", 0.0739, 0.3009, 0.3305], ["O", "32h", 0.0327, 0.2552, 0.9501]], "relaxed_in": "r²SCAN", "starting_structure": "a measured one from the Crystallography Open Database"}, "values": {"mean_charges_e": {"K": 0.88, "Fe": 0.65, "C": 0.69, "O": -1.3}, "mean_basin_volumes_Å3": {"K": 21.2, "Fe": 12.2, "C": 13.0, "O": 19.1}}, "ground_state": {"method": "r²SCAN", "program": "our DFT code", "energy_above_hull_meV_per_atom": 330, "magnetic_order": "none"}, "run_times": {"this_property": ["Our DFT code, r²SCAN single point with Bader charges (22 atoms, 160 k-points): 12 s on 16 vCPUs (Intel Xeon)."]}}